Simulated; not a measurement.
{"formula": "Ba2CaSn6", "space_group": "P-3m1", "property": "relaxed structure and formation energy", "method": {"name": "r²SCAN", "program": "dft", "known_error": "On alloys and other crystals with few anions or none in our tests, it missed measured formation enthalpies by 0.05 eV per atom and volumes by 1.5% on average. Its competing phases and elements may have used any of our builds. Put on one zero, their energies agreed within 0.13 meV per atom in nine of ten, but about one magnetic run in fifty ended in another state."}, "notes": ["A learned potential took the relaxation's first steps, and DFT finished it. No distortion of lower symmetry was looked for, except any that an order of spins or orbitals brings, so the crystal may be unstable against one.", "The values with spin–orbit coupling rest on a further run, with no atom moved. All the others leave it out.", "The hull is built from a list of measured and predicted phases of these elements, in the same method. Most of those were relaxed by a learned potential and then loosely by DFT, which in a few left the potential's cell as it was.", "The states at the Fermi level are averaged over about 0.1 eV.", "The formation energy is relative to bcc Ba, fcc Ca and grey Sn.", "Our list of phases has no other structure of this formula, so none was compared.", "r²SCAN puts grey tin, the reference for Sn, about 0.1 eV per atom too far below white tin, the metal (against the real difference in Mehl et al., arXiv:2010.07168). So a metal's formation energy can be about 0.1 eV too high for each Sn atom, as our fit to measured intermetallics also finds, with a wide scatter. That changes its energy above the hull only where elemental Sn is a competing phase."], "values": {"formation_energy_eV_per_atom": -0.541, "energy_above_hull_meV_per_atom": 106, "cohesive_energy_eV_per_atom": 3.4, "band_gap_eV": 0.0, "states_at_fermi_level_per_eV_per_atom": 0.51, "unenhanced_sommerfeld_coefficient_mJ_per_K2_per_mol_of_atoms": 1.2, "density_g_per_cm3": 5.87, "volume_Å3_per_atom": 32.27, "magnetic_order": "none", "formation_energy_with_spin_orbit_eV_per_atom": -0.543, "band_gap_with_spin_orbit_eV": 0.0, "states_at_fermi_level_with_spin_orbit_per_eV_per_atom": 0.51, "dimensions_of_bonding": 3, "is_polar": false, "nearest_neighbours_Å": {"Sn–Sn": 3.04, "Ca–Sn": 3.25, "Ba–Sn": 3.67}, "neighbours": {"Ba": "12 Sn (3 at 3.67, 3 at 3.79 and 6 at 3.80 Å) and 3 Ca at 4.27 Å", "Ca": "6 Sn at 3.25 Å and 6 Ba at 4.27 Å", "Sn": "4 Sn (2 at 3.04 and 2 at 3.16 Å), 1 Ca at 3.25 Å and 4 Ba (1 at 3.67, 1 at 3.79 and 2 at 3.80 Å)"}, "lowest_mixture_of_other_formulas": [{"formula": "BaSn2", "space_group": "P-3m1", "share_of_atoms": 0.667, "formation_energy_eV_per_atom": -0.696, "structure_is_from": "the Materials Project"}, {"formula": "CaSn2", "space_group": "R-3m", "share_of_atoms": 0.333, "formation_energy_eV_per_atom": -0.548, "structure_is_by_analogy": true}], "energy_above_that_mixture_meV_per_atom": 106}, "structure": {"cell": {"a": 7.176, "c": 6.512}, "sites": [["Ba", "2d", "1/3", "2/3", 0.1613], ["Ca", "1a", 0, 0, 0], ["Sn", "6i", 0.1866, 0.8134, 0.6503]], "relaxed_in": "r²SCAN", "before_relaxation": {"source": "a calculated one from the Alexandria database", "space_group": "P-3m1", "cell": {"a": 7.234, "c": 6.523}, "sites": [["Ba", "2d", "1/3", "2/3", 0.1609], ["Ca", "1a", 0, 0, 0], ["Sn", "6i", 0.1851, 0.8149, 0.65]]}}, "notes_on_the_results": {"notes": ["No moments survive from a start with parallel spins."]}, "run_times": {"relaxation_and_ground_state": ["The learned potential PET-MAD, first guess at the structure, which DFT may not use (9 atoms): 13 s on 4 vCPUs (AMD EPYC).", "r²SCAN single point, 4 runs (9 atoms): from 7 s (150 k-points, light settings) to 22 s (384 k-points) on 4 vCPUs (AMD EPYC), summing to 59 s.", "r²SCAN relaxation, 2 runs (9 atoms): 6 s (162 k-points, 7 steps) and 15 s (384 k-points, 5 steps) on 16 vCPUs (AMD EPYC).", "r²SCAN single point with band energies (9 atoms, 180 k-points, bands at 116 k-points): 13 s on 16 vCPUs (AMD EPYC).", "r²SCAN single point with density of states (9 atoms, 80 k-points, 640-point k-mesh for the density of states): 22 s on 4 vCPUs (AMD EPYC).", "r²SCAN+SOC single point with density of states (9 atoms, 80 k-points, 640-point k-mesh for the density of states): 19 s on 16 vCPUs (AMD EPYC).", "Together these used 20 vCPU-minutes."]}}